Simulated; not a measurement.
{"formula": "Fr3ZnH5", "space_group": "I4/mcm", "property": "refractive index and optical absorption", "method": {"name": "r²SCAN by independent particles, moved to HSE06's gap, without excitons, local fields, phonons or spin–orbit coupling", "program": "dft", "known_error": "In our tests on 54 crystals with direct gaps over 1.2 eV, it missed the refractive index measured below the gap by 3% on average, while Abbe numbers were about a quarter too high, and absorption near the edge was often only half the measured."}, "notes": ["The onsets share the error of HSE06's gap. In our tests on 150 semiconductors to which it gave 1 to 4 eV, HSE06 missed the measured gap by 0.3 eV on average, and was up to about 1 eV too narrow in ionic ones.", "The remaining notes are on the crystal's structure and ground state.", "Nearly all the compounds of Fr from which the hull is built are copies of like elements' compounds, so a missing competing phase is likelier than usual.", "The gap in r²SCAN is typically 20 to 30% too narrow, by our tests."], "values": {"refractive_index_at_long_wavelengths": 1.82, "electronic_permittivity": 3.31, "refractive_index_at_589_nm": 1.88, "refractive_index_at_589_nm_by_polarisation": {"across c": 1.87, "along c": 1.89}, "birefringence_at_long_wavelengths": 0.017, "birefringence_at_589_nm": 0.021, "abbe_number": 19, "onset_of_direct_absorption_at_1_per_μm_eV": 3.41, "onset_above_band_gap_eV": 0.08, "onset_of_direct_absorption_at_10_per_μm_eV": 4.68, "direct_absorption_at_589_nm_per_μm": 0, "efficiency_of_an_ideal_solar_cell_0.5_μm_thick_by_direct_absorption_percent": 1.5}, "structure": {"cell": {"a": 8.425, "c": 12.433}, "sites": [["Fr", "4a", 0, 0, 0.25], ["Fr", "8h", 0.1788, 0.6788, 0], ["Zn", "4b", 0, 0.5, 0.25], ["H", "4c", 0, 0, 0], ["H", "16l", 0.1129, 0.6129, 0.3281]], "relaxed_in": "r²SCAN", "starting_structure": "a guess, made by putting other elements into another crystal's structure, with its cell estimated from like compounds, by learned potentials and a fit to DFT's volumes"}, "ground_state": {"method": "r²SCAN", "program": "dft", "energy_above_hull_meV_per_atom": 0, "magnetic_order": "none"}, "notes_on_the_results": {"notes": ["Every transition is moved up by 0.46 eV, which makes the least direct gap 3.35 eV, as in HSE06. That is also its band gap, to within 0.02 eV.", "The transition across r²SCAN's least direct gap, at Γ, is weak: its Kane energy 2|p|²/m is 0.89 eV, as a mean over polarisations (0.00 across c and 2.7 along c). That is summed over the 2 transitions within about 0.03 eV of the lowest. The first transition at that point whose mean Kane energy is 1 eV or more lies 1.34 eV higher.", "The polarisations' onsets lie close together: their spread, from where one reaches 1 per μm to where all do, is 0.01 eV.", "Up to 10 eV, the mean ε₂, smoothed by 0.1 eV, has peaks of 4.4 at 5.7 eV and 3.6 at 7.0 eV."]}, "run_times": {"this_property": ["HSE06 single point with band energies (18 atoms, 3×3×3 k-mesh, bands at 2 k-points): 16 s on 32 vCPUs (Intel Xeon).", "r²SCAN single point with independent-particle optics, 2 runs (18 atoms, 75 k-points): 35 s (1 k-point for the optics, 36 empty bands) and 10 min (81 empty bands, k·p interpolation between the k-points) on 4 vCPUs (Intel Xeon).", "Together these used 51 vCPU-minutes."]}}